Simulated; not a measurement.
{"property": "core-level binding energies and their shifts (XPS)", "surface": "bare Cu(111)", "species": "What this step leaves on the surface.", "step": "Dissociative adsorption, on bare Cu(111): H₂O dissociates at a bond to H", "equation": "H₂O → OH* + H*", "notation": "A star marks what is bound to the surface.", "molecules": ["H₂O, water"], "structure_from": "r²SCAN+rVV10 in our DFT code relaxed it, after a search with a learned potential. In that functional the step's energy is -0.64 eV, where a negative one is downhill. That doesn't show that the step occurs, and the product may have lower forms.", "series": ["Core levels after a step on several surfaces: H₂O dissociates at a bond to H, changing the surface", "Core levels after a step on bare Cu(111): HY dissociates at a bond to H, changing the molecule HY"], "slab": "The slab was cut from the bulk crystal, with 4 atomic layers. The lowest 2 are held at the bulk's places. Here its cell has 64 Cu, O and 2 H in all, on 0.88 nm², which makes 1.14 of the added species per nm².", "definition": "A binding energy is the energy that takes one electron out of that atom's core shell, with the other electrons relaxed and the nuclei held, as in the main line of an X-ray photoelectron spectrum (XPS). It counts from the Fermi level. For a shift from a gas, the clean face's work function is added. A shift is this line less the other, so that a positive one is a higher binding energy. Its initial-state part is the change in the depth of the shell's Kohn–Sham level without a hole, and its final-state part is the rest, which is negative where the hole is better screened. Satellites, multiplets and vibrations are left out.", "method": "Plane-wave PAW DFT in VASP 6.6.1, in r²SCAN, RPBE and PBEsol, all on that one structure, with a cutoff of 450 eV, real-space projectors, Gaussian smearing of 0.15 eV, a shifted 4×4 mesh, and the Coulomb kernel cut off across the vacuum. The PAW files are Cu, O and H. Each energy is the difference of two self-consistent total energies, with and without the hole (ΔSCF). The hole is spherical and has no spin, and the rest of the core is frozen. The runs have no spin. The electron goes to the Fermi level. Our own classical correction, for a charge and its mirror image with the calculated dipole, takes out the repulsion of the hole's periodic images. Charges are Bader's, from critic2, and count the hole's own. They're only a rough guide to a shift, since a hole makes its atom's basin swell, and the border between two atoms of one element moves easily. So a species' gain of Bader electrons overstates what the hole draws from the slab, most of all where its atom is bonded to the surface. A bond here is a distance within about 0.4 Å of the sum of two covalent radii.", "scale": "The calculation gives only differences, so each functional is made to match one measured line of each element, which no shift depends on: O 1s at 539.9 eV in H2O gas (as given by Ozaki et al., 2016); Cu 2p3/2 at 932.7 eV from the Fermi level in copper (as given by the X-Ray Data Booklet).", "known_errors": "Our lab check was on faces of metals, clean and with atoms or small molecules. r²SCAN missed 19 measured shifts of the substrate's own top atoms by 0.07 eV on average, or 20% of their mean size (RPBE by 0.06 eV and PBEsol by 0.06 eV), and by 0.1 at most, and had the right sign in 15 of the 15 of 0.2 eV or more. It missed 34 binding energies by 0.20 eV on average, or 0.05% (RPBE by 0.26 eV and PBEsol by 0.27 eV), and by 0.7 at most. In a change of those from one species or surface to another it missed by 0.29 eV, or 23% of the changes' mean size. That met our own marks. On the molecules by which we chose the PAW files, r²SCAN's shifts differed on average from those of all-electron PySCF, whose whole core relaxes, by 0.03 eV for O (2%; 8 molecules; 0.05 eV in the final-state part alone) and 0.09 eV for Cu (16%; 3 molecules; 0.10 eV in the final-state part alone). In tests on Al, Cu or Ru, a line moved by 0.02 eV on average and 0.07 at most with the holes twice as far apart, at the same coverage (6 holes, in PBEsol); by 0.01 eV on average and 0.02 at most with a finer k-mesh (6 holes, in PBEsol); by 0.04 eV on average and 0.14 at most with a cutoff of 600 eV and exact projectors (6 holes, in r²SCAN). At the top of a tall species the holes' distance moved one by 0.11 eV. No thicker slab of a metal was tested. No shift of a surface species from a free molecule was checked against measurements, and such a one also has the error of the face's vacuum level. The lines are for this coverage, and include the field of the species in the other cells. In three PBEsol tests outside metals, a quarter of the coverage moved a line by 0.14 to 0.37 eV, or 14 to 27% of the species' change to the vacuum level. A line also depends on its structure: bonds 0.02 Å shorter moved one molecule's Hf 4f by 0.22 eV.", "substrate": {"about": "Its own lines are of a hole in a supercell of 64 atoms of the bulk crystal, at the slab's calculated lattice. The scales' crystals have lattices of their own, so even a pure metal's line can differ a little from the one that sets its scale.", "binding_energy_eV": {"Cu 2p3/2": {"r²SCAN": 932.8, "RPBE": 932.81, "PBEsol": 932.81}}, "clean_face's_work_function_eV": {"r²SCAN": 4.85, "RPBE": 4.61, "PBEsol": 4.92}, "work_function_with_the_species_in_r²SCAN_eV": 4.4}, "lines": [{"line": "O 1s", "atom": "O1", "which_is": "O in OH, bonded to H, and to 3 Cu of the surface", "atoms_like_it_with_itself": 1, "bond_lengths_ang": {"H": [0.96], "surface Cu": [2.0, 2.0, 2.0]}, "height_over_the_clean_face's_outermost_heavy_atom_ang": 1.3, "binding_energy_eV": {"r²SCAN": 531.2, "RPBE": 531.21, "PBEsol": 531.32}, "shifts": [{"from": "free H2O's O bonded to 2 H", "eV": {"r²SCAN": -3.85, "RPBE": -4.09, "PBEsol": -3.66}, "initial-state_part_in_r²SCAN_eV": 1.14, "final-state_part_in_r²SCAN_eV": -4.99}], "in_r²SCAN": {"bader_charge_without_and_with_the_hole_e": [-1.26, -0.87], "species'_gain_of_bader_electrons_with_the_hole": 0.46, "correction_for_the_hole's_images_already_included_eV": -0.01}}, {"line": "Cu 2p3/2", "atom": "Cu2", "which_is": "surface Cu bonded to 9 Cu, and to O of the species", "atoms_like_it_with_itself": 3, "bond_lengths_ang": {"Cu": "2.45 to 2.68", "species O": [2.0]}, "height_over_the_clean_face's_outermost_heavy_atom_ang": 0.1, "binding_energy_eV": {"r²SCAN": 932.38, "RPBE": 932.39, "PBEsol": 932.4}, "shifts": [{"from": "the substrate's own line", "eV": {"r²SCAN": -0.42, "RPBE": -0.42, "PBEsol": -0.41}, "initial-state_part_in_r²SCAN_eV": -0.43, "final-state_part_in_r²SCAN_eV": 0.01}], "in_r²SCAN": {"bader_charge_without_and_with_the_hole_e": [0.19, 0.68], "range_of_the_like_atoms'_initial-state_shifts_from_this_one_eV": [-0.06, 0.02], "correction_for_the_hole's_images_already_included_eV": 0.0}}, {"line": "Cu 2p3/2", "atom": "Cu3", "which_is": "surface Cu bonded to H and 9 Cu", "atoms_like_it_with_itself": 3, "bond_lengths_ang": {"H": [1.74], "Cu": "2.47 to 2.57"}, "height_over_the_clean_face's_outermost_heavy_atom_ang": 0.1, "binding_energy_eV": {"r²SCAN": 932.68, "RPBE": 932.7, "PBEsol": 932.71}, "shifts": [{"from": "the substrate's own line", "eV": {"r²SCAN": -0.12, "RPBE": -0.11, "PBEsol": -0.1}, "initial-state_part_in_r²SCAN_eV": -0.14, "final-state_part_in_r²SCAN_eV": 0.02}], "in_r²SCAN": {"bader_charge_without_and_with_the_hole_e": [0.07, 0.56], "correction_for_the_hole's_images_already_included_eV": 0.0}}], "agreement_of_the_functionals": {"shifts_whose_sign_they_agree_on": 3, "shifts_whose_sign_they_disagree_on": 0, "their_mean_span": "0.15 eV, or 10% of the shifts' mean size"}, "clean_face's_top_atoms'_binding_energies_in_r²SCAN_eV": ["Cu bonded to 9 Cu, 0.0 Å deep: 932.48", "Cu bonded to 12 Cu, 2.0 Å deep: 932.77"], "structure": {"about": "In Å, with z along the outward normal. The atoms with lines are numbered, and the rest of the species and the slab's nearest atoms follow.", "cell_ang": [[10.07, 0.0, 0.0], [-5.035, 8.721, 0.0], [0.0, 0.0, 19.0]], "atoms": ["O1 0.00 0.00 0.00", "Cu2 -0.01 -1.55 -1.27", "Cu3 3.77 -3.64 -1.27", "H -0.01 0.00 0.96", "H 3.77 -5.10 -0.32", "Cu -1.35 0.74 -1.27", "Cu 1.33 0.78 -1.27", "Cu 1.24 -3.65 -1.34", "Cu -1.27 -3.66 -1.34", "Cu -0.01 -2.89 -3.34", "Cu 5.02 -5.77 -1.31", "Cu 2.55 -1.48 -1.36", "Cu 2.50 -5.80 -1.28", "Cu 5.02 -1.46 -1.32", "Cu 5.02 -2.92 -3.35", "Cu 2.52 -2.92 -3.35", "Cu 6.31 -3.63 -1.33", "Cu -1.26 -0.73 -3.34", "Cu 1.24 -0.73 -3.34", "Cu -2.57 -1.48 -1.35", "Cu 3.77 -5.09 -3.39", "Cu -2.52 -2.91 -3.37", "Cu 6.28 -5.10 -3.35", "Cu 1.26 -5.10 -3.36", "Cu 3.77 -0.73 -3.37"]}, "run_times": ["the ground state of a slab in VASP, in PBEsol and then RPBE and then r²SCAN (67 atoms): 1,895 s on 16 vCPUs (AMD EPYC).", "a core hole of a slab in VASP, in PBEsol and then RPBE and then r²SCAN, 3 runs (67 atoms): 1,378 to 1,732 s each on 16 vCPUs (AMD EPYC, Intel Xeon)."]}